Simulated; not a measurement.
{"formula": "AgZnAl14", "space_group": "Amm2", "property": "orbital make-up of the electronic states", "method": {"name": "r²SCAN, with Löwdin's projections of the states", "program": "our DFT code", "known_error": "In our tests on 61 crystals, our DFT code and VASP agreed within 0.05 eV on a centre and 1 point on a share nine times in ten, but another choice of orbitals often changes a share by 10 to 60% of itself, and typically moves a centre by 0.1 eV, or by 0.3 for an early metal's d and 0.7 for a metal's p."}, "notes": ["Our DFT code projects the states on free atoms' orbitals, made orthogonal by Löwdin's method, and our own script averages over energy, so counts and shares are approximate.", "A shell's centre is the mean energy of the middle 80% of its filled states, over all its element's atoms, and its marks are the means around their 10% and 90% points. Its count includes its share of the bonds, so a formally empty shell has one too.", "In our tests against measurement (in arXiv:1505.05245 and arXiv:2007.11150), r²SCAN put the d states of Zn and Cd 1.6 to 3.2 eV too high.", "Energies are from the Fermi level, and states are counted down to −12 eV, or −17 for Zn 3d and Al 3p. A shell may have gaps between its marks, so its centre is a mean and needn't be a level. Weight in a distant band can pull a mark far out, and the centre too.", "Densities of states are of both spins, and are converged to about 5%, except beside narrow peaks and in dips. Those at the Fermi level are averaged over about 0.1 eV, so beside a steep edge they take in its tail."], "caution": "Some of these results are doubtful; see the notes after them.", "structure": {"cell": {"a": 9.277, "b": 5.667, "c": 9.733}, "sites": [["Ag", "2a", 0, 0, 0], ["Zn", "2a", 0, 0, 0.4997], ["Al", "2b", 0.5, 0, 0.1654], ["Al", "2b", 0.5, 0, 0.6656], ["Al", "4c", 0.2497, 0, 0.3331], ["Al", "4c", 0.2505, 0, 0.8318], ["Al", "4d", 0, 0.2491, 0.2511], ["Al", "4e", 0.5, 0.2503, 0.4163], ["Al", "8f", 0.2487, 0.2479, 0.5835]], "relaxed_in": "r²SCAN", "starting_structure": "a calculated one from the Alexandria database"}, "values": {"filled_shells": {"Ag 4d": {"electrons_per_atom": 9.7, "centre_eV": -6.14, "lower_mark_eV": -7.1, "upper_mark_eV": -4.5}, "Zn 3d": {"electrons_per_atom": 9.9, "centre_eV": -8.04, "lower_mark_eV": -8.3, "upper_mark_eV": -7.4}, "Al 3p": {"electrons_per_atom": 2.1, "centre_eV": -4.53, "lower_mark_eV": -9.0, "upper_mark_eV": -0.9}}, "states_at_the_fermi_level_per_eV_per_atom": 0.36, "mean_states_per_eV_per_atom_in_ranges_from_the_fermi_level": {"−1.5 to 0 eV": 0.34, "−0.3 to 0 eV": 0.35, "0 to 0.3 eV": 0.37, "0 to 1.5 eV": 0.38}, "shares_at_the_fermi_level_percent": {"Al 3p": 58, "Ag 4d": 1, "the rest": 41}, "states_at_the_fermi_level_per_eV_per_atom_of_its_element": {"Ag 4d": 0.083, "Zn 3d": 0.016, "Al 3p": 0.23}}, "ground_state": {"method": "r²SCAN", "program": "our DFT code", "energy_above_hull_meV_per_atom": 36, "magnetic_order": "none"}, "notes_on_the_results": {"notes": ["Within 1.5 eV of the Fermi level the density of states, per eV and atom and averaged over about 0.1 eV, is highest (0.43) at +1.40 eV. Within 1.5 eV of the Fermi level it is lowest (0.28) at −0.55 eV.", "The rest of the states lies in shells that aren't named, such as most elements' outer s, or in no orbital, as between the atoms. At the Fermi level it is so large that the named shells are a poor description. Most metals' empty p shells aren't projected on, so their neighbours' counts and shares take in part of that weight."]}, "run_times": {"this_property": ["Our DFT code, r²SCAN single point with density of states (16 atoms, 196 k-points, 1,372-point k-mesh for the density of states): 36 s on 16 vCPUs (AMD EPYC)."]}}